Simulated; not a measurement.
{"formula": "C9H19O4PSi", "space_group": "P2_1", "property": "refractive index and optical absorption", "method": {"name": "r²SCAN+rVV10 by independent particles, moved to HSE06's gap, without excitons, local fields, phonons or spin–orbit coupling", "program": "dft", "known_error": "In our tests on three crystals of molecules or rare-gas atoms the refractive index was 6 to 9% too high, partly because their relaxed cells are denser than the measured ones."}, "notes": ["Local fields, which are strong in a molecule or a molecular ion, would lower the index most along its bonds, and can halve the birefringence, though they hardly changed a carbonate's.", "The onsets rest on HSE06's gap, which is too narrow in such crystals, and leave out excitons, which lower a real edge and so take back much of that error, or reverse it. In our two tests, that gap lay 0.3 and 0.4 eV above the measured edge of absorption.", "Coordinates of k are in the reciprocal axes of the conventional cell.", "The remaining notes are on the crystal's structure and ground state.", "In a crystal of molecules, the gap in r²SCAN+rVV10 was typically 35 to 45% narrower than by G₀W₀ in our tests."], "structure": {"cell": {"a": 9.07, "b": 7.32, "c": 9.693, "beta": 102.45}, "sites": [["H", "2a", 0.0293, 0, 0.1059], ["H", "2a", -0.0247, 0.709, 0.4032], ["H", "2a", -0.0048, 0.4681, 0.3949], ["H", "2a", 0.0404, 0.5824, 0.5602], ["H", "2a", 0.0643, 0.8938, 0.8695], ["H", "2a", 0.09, 0.4433, 0.779], ["H", "2a", 0.1046, 0.3242, 0.9394], ["H", "2a", 0.2121, 0.851, 0.7808], ["H", "2a", 0.2502, 0.9663, 0.9455], ["H", "2a", 0.2547, 0.2551, 0.1723], ["H", "2a", 0.3033, 0.045, 0.2668], ["H", "2a", 0.3032, 0.0821, 0.6372], ["H", "2a", 0.2979, 0.1959, 0.7989], ["H", "2a", 0.3592, 0.8165, 0.5034], ["H", "2a", 0.4351, 0.2288, 0.2896], ["H", "2a", 0.4275, 0.521, 0.8589], ["H", "2a", 0.4569, 0.4406, 0.0358], ["H", "2a", 0.464, 0.208, 0.7273], ["H", "2a", 0.5036, 0.6668, 1.0022], ["Si", "2a", 0.2267, 0.6327, 0.9742], ["C", "2a", 0.043, 0.5921, 0.4486], ["C", "2a", 0.0854, 0.4589, 0.8901], ["C", "2a", 0.1835, 0.8575, 0.8847], ["C", "2a", 0.2055, 0.6227, 0.4338], ["C", "2a", 0.2124, 0.6482, 0.2856], ["C", "2a", 0.219, 0.6506, 0.1617], ["C", "2a", 0.3158, 0.1929, 0.2704], ["C", "2a", 0.341, 0.2011, 0.7028], ["C", "2a", 0.4221, 0.558, 0.967], ["P", "2a", 0.3222, 0.4169, 0.4867], ["O", "2a", 0.2502, 0.257, 0.3843], ["O", "2a", 0.2636, 0.7708, 0.523], ["O", "2a", 0.2779, 0.3654, 0.6303], ["O", "2a", 0.4849, 0.4481, 0.4945]], "relaxed_in": "r²SCAN+rVV10", "starting_structure": "a measured one from the Crystallography Open Database"}, "values": {"refractive_index_at_long_wavelengths": 1.59, "electronic_permittivity": 2.54, "refractive_index_at_589_nm": 1.61, "refractive_index_at_589_nm_by_polarisation": {"nearly perpendicular to the bc plane": 1.57, "along b": 1.57, "at 3° from c": 1.7}, "birefringence_at_long_wavelengths": 0.119, "birefringence_at_589_nm": 0.132, "abbe_number": 48, "onset_of_direct_absorption_at_1_per_μm_eV": 6.22, "onset_above_band_gap_eV": 0.08, "onset_of_direct_absorption_at_10_per_μm_eV": 6.57, "direct_absorption_at_589_nm_per_μm": 0, "efficiency_of_an_ideal_solar_cell_0.5_μm_thick_by_direct_absorption_percent": 0.0}, "ground_state": {"method": "r²SCAN+rVV10", "program": "dft", "energy_above_hull_meV_per_atom": 270, "magnetic_order": "none"}, "notes_on_the_results": {"notes": ["Every transition is moved up by 1.07 eV, which makes the least direct gap 6.22 eV, as in HSE06. The band gap in HSE06 is 6.13 eV, and without phonons nothing is absorbed between the two.", "The transition across r²SCAN+rVV10's least direct gap, at a point near k = (0.13, 0.39, −0.52), is weak: its Kane energy 2|p|²/m is 0.06 eV, as a mean over polarisations. That is summed over the 2 transitions within about 0.03 eV of the lowest. The first transition at that point whose mean Kane energy is 1 eV or more lies 0.47 eV higher.", "The polarisations' onsets lie close together: their spread, from where one reaches 1 per μm to where all do, is 0.01 eV.", "Up to 13 eV, the mean ε₂, smoothed by 0.1 eV, has peaks of 3.4 at 6.8 eV and 1.5 at 7.4 eV.", "The remaining notes are on the crystal's structure and ground state.", "Its volume ends 7% smaller than in the measured structure from which it began. The calculation leaves out thermal and zero-point expansion."]}, "run_times": {"this_property": ["HSE06 single point with band energies (68 atoms, 12 k-points, bands at 7 k-points): 33 s on 16 vCPUs (AMD EPYC).", "r²SCAN+rVV10 single point with independent-particle optics (68 atoms, 24 k-points, 245 bands, k·p interpolation between the k-points): 34 s on 16 vCPUs (AMD EPYC).", "r²SCAN+rVV10 single point with independent-particle optics (68 atoms, 24 k-points, 1 k-point for the optics, 108 empty bands): 31 s on 16 vCPUs (AMD EPYC).", "Together these used 26 vCPU-minutes."]}}